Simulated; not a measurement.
{"formula": "BaBr2", "space_group": "Pnma", "property": "relaxed structure and ground state", "method": {"name": "vdW-DF-cx", "program": "VASP 6.6.1", "in_general": "The crystal is relaxed with density functional theory in VASP, a plane-wave PAW code, using vdW-DF-cx, a nonlocal van der Waals functional, with spin. DFT starts from a learned potential's guess (PET-MAD or PET-OMat) where that lies near the starting structure, and from the starting structure too where the guess goes far. A few collinear magnetic orders are tried wherever a moment survives, and the relaxation keeps the starting symmetry unless such an order lowers it. All this is at 0 K, for perfectly ordered crystals, without zero-point energy, spin–orbit coupling or a Hubbard U. VASP gives the energies, forces and stresses, and our own optimiser moves the atoms and the cell, with the stress corrected for the finite cutoff."}, "values": {"volume_Å3_per_atom": 32.96, "density_g_per_cm3": 4.99, "formation_energy_eV_per_atom": -2.311, "band_gap_eV": 4.17, "least_direct_gap_eV": 4.17, "magnetic_order": "none"}, "structure": {"cell": {"a": 8.165, "b": 4.908, "c": 9.869}, "sites": [["Ba", "4c", 0.2479, 0.25, 0.1195], ["Br", "4c", 0.0293, 0.25, 0.829], ["Br", "4c", 0.1438, 0.25, 0.431]], "relaxed_in": "vdW-DF-cx", "starting_structure": "a measured one from the Crystallography Open Database", "before_relaxation": {"space_group": "Pnma", "cell": {"a": 8.276, "b": 4.956, "c": 9.919}, "sites": [["Ba", "4c", 0.2447, 0.25, 0.1149], ["Br", "4c", 0.0284, 0.25, 0.8401], ["Br", "4c", 0.1422, 0.25, 0.4272]]}}, "measured": ["Measured at an unlisted temperature: a = 8.276 Å, b = 4.956 Å and c = 9.919 Å (Brackett et al., Journal of Physical Chemistry 67, 2132, 1963; COD 1527183). The relaxed volume is 2.8% smaller. In the measured cell, the relaxed fractional coordinates put every atom within 0.11 Å of its measured place."], "notes_on_the_results": {"notes": ["Relaxed BaBr₂: space group Pnma, 12 atoms in the primitive cell, 32.96 Å³ per atom, 4.99 g/cm³", "Neighbours: Ba has 9 Br at 3.19 to 3.69 Å. Br1 has 5 Ba (3 at 3.38 and 2 at 3.69 Å). Br2 has 4 Ba (1 at 3.19, 2 at 3.20 and 1 at 3.27 Å).", "Formation energy: −2.311 eV per atom, from bcc Ba (space group Im-3m) and solid Br₂ (space group Cmce).", "Magnetism: no moments survive from a start with parallel spins.", "Band gap (vdW-DF-cx): 4.17 eV, direct, at Γ."]}, "run_times": {"this_calculation": ["VASP, vdW-DF-cx single point, 2 runs (12 atoms): 56 s (12 k-points, spin-polarised, light settings) and 85 s (48 k-points) on 16 vCPUs (AMD EPYC).", "The learned potential PET-OMat, finite-difference Hessian to precondition DFT's relaxation (12 atoms): 10 s on 4 vCPUs (AMD EPYC).", "VASP, vdW-DF-cx relaxation (12 atoms, 12 k-points, 4 steps): 2.3 min on 16 vCPUs (AMD EPYC).", "VASP, vdW-DF-cx single point with band energies (12 atoms, 45 k-points, bands at 68 k-points): 2.5 min on 16 vCPUs (Intel Xeon).", "Together these used 1.9 vCPU-hours."]}}